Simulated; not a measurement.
{"formula": "Hf3NbSn2C2", "space_group": "P3m1", "property": "plasma frequency and Fermi velocity", "method": {"name": "r²SCAN", "program": "The DFT code and BoltzTraP2 26.3.1", "known_error": "In our tests on 28 metals, its plasma frequencies missed the measured ones by 13% in the median and were mostly too high, most of all in the magnets Fe and FeSn, at 1.7 and 2.6 times the measured."}, "notes": ["BoltzTraP2 interpolated the bands from 423 irreducible k-points. The sums over the Fermi surface are at 300 K, without spin–orbit coupling. The plasma frequency is Drude's, unscreened. All electrons are taken to have one mean free path λ, which isn't calculated. Correlations that make electrons heavier are left out.", "The remaining notes are on the crystal's structure and ground state.", "r²SCAN puts grey tin, the reference for Sn, about 0.1 eV per atom too far below white tin, the metal (against the real difference in Mehl et al., arXiv:2010.07168). So a metal's formation energy can be about 0.1 eV too high for each Sn atom, as our fit to measured intermetallics also finds, with a wide scatter. That changes its energy above the hull only where elemental Sn is a competing phase."], "values": {"plasma_frequency_eV": 4.58, "rms_fermi_velocity_1e5_m_per_s": 5.4, "resistivity_times_mean_free_path_1e-16_ohm_m2": 15.1, "lowest_plasma_frequency_eV": 2.98, "highest_plasma_frequency_eV": 5.19, "resistivity_times_mean_free_path_along_best_axis_1e-16_ohm_m2": 11.9, "resistivity_times_mean_free_path_along_worst_axis_1e-16_ohm_m2": 32.7}, "structure": {"cell": {"a": 3.301, "c": 14.326}, "sites": [["Hf", "1a", 0, 0, 0], ["Hf", "1a", 0, 0, 0.3337], ["Hf", "1b", "1/3", "2/3", 0.5059], ["Nb", "1b", "1/3", "2/3", 0.8324], ["Sn", "1a", 0, 0, 0.6729], ["Sn", "1b", "1/3", "2/3", 0.1673], ["C", "1c", "2/3", "1/3", 0.4196], ["C", "1c", "2/3", "1/3", 0.9155]], "relaxed_in": "r²SCAN", "starting_structure": "a calculated one from the Open Quantum Materials Database"}, "ground_state": {"method": "r²SCAN", "program": "dft", "energy_above_hull_meV_per_atom": 16, "magnetic_order": "none"}, "notes_on_the_results": {"notes": ["The plasma frequency is 5.19 eV in the ab plane and 2.98 along c, with a root mean square of 4.58. On their own k-mesh, these sums have 0.46 states per eV and atom at the Fermi level.", "The resistivity times λ is 11.9 × 10⁻¹⁶ Ω m² in the ab plane and 32.7 along c, with a harmonic mean of 15.1."]}, "run_times": {"this_property": ["r²SCAN single point with band energies (8 atoms, 432 k-points, bands at 88 k-points): 25 s on 4 vCPUs (AMD EPYC).", "r²SCAN single point with band energies, 4 runs (8 atoms, 432 k-points): from 13 s (bands at 423 k-points) to 19 s (bands at 320 k-points) on 16 vCPUs (AMD EPYC), summing to 66 s.", "BoltzTraP2, band interpolation and Boltzmann transport, 3 runs (8 atoms, 7 bands): from 8 s (88 irreducible k-points) to 9 s (198 irreducible k-points) on 4 vCPUs (Intel Xeon), summing to 25 s.", "Together these used 21 vCPU-minutes."]}}